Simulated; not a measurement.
{"series": "Mo(CO)2(NO)* → Mo(CO)2* + NO*, on the clean faces of conductors", "what_changes": "the face", "about": "These values are gathered from the members' own records, and the series may have further members that aren't given here. A pair of members is compared in the methods that have both. The methods disagree on it if two put it in opposite orders, each by more than any stated margin, and it's otherwise too close to tell if one is within that margin. Signs are counted likewise. A percentage is null where the mean size is within the margin. Agreement between methods doesn't show that they're right.", "quantities": [{"quantity": "the reaction's energy, in eV", "methods_and_checks": ["Plane-wave PAW DFT. rev-vdW-DF2 made the structures and vibrations, from starts that learned potentials proposed, and r²SCAN+rVV10, optB88-vdW and RPBE are single points on those structures. optB88-vdW is close kin to rev-vdW-DF2, so their agreement shows little, and RPBE has no dispersion, so it binds large fragments too weakly. A star marks what is adsorbed. Each fragment is alone in its cell on a clean face, where a film that grows is crowded and rough. Energies are electronic, with no zero-point energy unless they say so. Against 9 binding energies of H, O and small molecules on Ru, Rh and Ir, derived from measurements, the mean absolute error was 0.33 eV (29% of the mean size) in rev-vdW-DF2, 0.49 (43%) in r²SCAN+rVV10, 0.33 (29%) in optB88-vdW and 0.29 (25%) in RPBE. In rev-vdW-DF2, all of them were too strong. RPBE's error is mostly that of NH₃ and two alkanes, which it binds too weakly or not at all. In rev-vdW-DF2, 7 differences between them of over 0.2 eV (0.61 on average) were 25% off, and 100% had the right sign. So rev-vdW-DF2 missed our pass mark (0.2 eV and 25%, with differences under 50% off and 85% right in sign). Trends between faces are barely tested. No measured case had a halogen, a precursor or a large ligand, or was on Mo or a compound. In all 26 whole reactions that were checked against tabulated enthalpies (of metal halides, carbonyls and RuO₄), all four methods put the way from the gaseous precursor to the film too far uphill, by a mean 1.6 to 1.9 eV a molecule (47% to 57% of the mean size). Their spread doesn't show this error, and how it's shared among the steps is unknown."], "members": [{"member": "Mo(110)", "rev-vdW-DF2": 0.04, "r²SCAN+rVV10": 0.01, "optB88-vdW": 0.02, "RPBE": 0.01}, {"member": "Mo(111)", "rev-vdW-DF2": -0.02, "r²SCAN+rVV10": 0.11, "optB88-vdW": 0.05, "RPBE": 0.05}, {"member": "Mo(321)", "rev-vdW-DF2": 0.07, "r²SCAN+rVV10": 0.06, "optB88-vdW": 0.04, "RPBE": -0.2}], "agreement": {"margin": 0.05, "all methods but RPBE": {"on_each_member's_sign": {"agree": 0, "disagree": 0, "too_close_to_tell": 3}, "on_each_pair's_order": {"agree": 0, "disagree": 1, "too_close_to_tell": 2}}, "all methods": {"on_each_member's_sign": {"agree": 0, "disagree": 1, "too_close_to_tell": 2}, "on_each_pair's_order": {"agree": 0, "disagree": 2, "too_close_to_tell": 1}}, "r²SCAN+rVV10 against rev-vdW-DF2": {"on_each_member's_sign": {"agree": 1, "disagree": 0, "too_close_to_tell": 2}, "on_each_pair's_order": {"agree": 0, "disagree": 1, "too_close_to_tell": 2}, "mean_difference": 0.03, "mean_absolute_difference_as_percent_of_the_mean_size": null, "mean_absolute_difference_in_changes_between_members_as_percent_of_their_mean_size": 177.8}, "optB88-vdW against rev-vdW-DF2": {"on_each_member's_sign": {"agree": 0, "disagree": 0, "too_close_to_tell": 3}, "on_each_pair's_order": {"agree": 0, "disagree": 0, "too_close_to_tell": 3}, "mean_difference": 0.00667, "mean_absolute_difference_as_percent_of_the_mean_size": null, "mean_absolute_difference_in_changes_between_members_as_percent_of_their_mean_size": 111.1}, "RPBE against rev-vdW-DF2": {"on_each_member's_sign": {"agree": 0, "disagree": 1, "too_close_to_tell": 2}, "on_each_pair's_order": {"agree": 0, "disagree": 1, "too_close_to_tell": 2}, "mean_difference": -0.0767, "mean_absolute_difference_as_percent_of_the_mean_size": null, "mean_absolute_difference_in_changes_between_members_as_percent_of_their_mean_size": 377.8}}}, {"quantity": "the barrier, as the rise from the reactants to the highest of them, the top and the products, in eV", "methods_and_checks": ["Plane-wave PAW DFT. rev-vdW-DF2 made the structures and vibrations, from starts that learned potentials proposed, and r²SCAN+rVV10, optB88-vdW and RPBE are single points on those structures. optB88-vdW is close kin to rev-vdW-DF2, so their agreement shows little, and RPBE has no dispersion, so it binds large fragments too weakly. A star marks what is adsorbed. Each fragment is alone in its cell on a clean face, where a film that grows is crowded and rough. Energies are electronic, with no zero-point energy unless they say so. Against 15 barriers of small molecules on Ru, Rh, Ir and NiAl, derived from measurements (three are those of functionals that match molecular beams, one of them RPBE), the mean absolute error was 0.41 eV (46% of the mean size) in rev-vdW-DF2, 0.50 (55%) in r²SCAN+rVV10, 0.35 (39%) in optB88-vdW and 0.16 (18%) in RPBE. On average rev-vdW-DF2 put the 7 from the gas 0.56 eV (77%) too low, the 5 splittings on the surface 0.29 eV (31%) too low and the 3 recombinations 0.28 eV (22%) too high. In rev-vdW-DF2, 29 differences between them of over 0.2 eV (0.87 on average) were 58% off, and 86% had the right sign. So rev-vdW-DF2 missed our pass mark (0.2 eV and 25%, with differences under 50% off and 85% right in sign). RPBE met it. Trends between faces are barely tested. No measured case had a halogen, a precursor or a large ligand, or was on Mo or a silicide. In all 26 whole reactions that were checked against tabulated enthalpies (of metal halides, carbonyls and RuO₄), all four methods put the way from the gaseous precursor to the film too far uphill, by a mean 1.6 to 1.9 eV a molecule (47% to 57% of the mean size). Their spread doesn't show this error, and how it's shared among the steps is unknown."], "members": [{"member": "Mo(110)", "note": "On the lowest proposed path DFT found no saddle, and its start relaxed straight to the products. ", "optB88-vdW": 0.66, "RPBE": 0.73}, {"member": "Mo(111)", "rev-vdW-DF2": 0.34, "r²SCAN+rVV10": 0.45, "optB88-vdW": 0.33, "RPBE": 0.2}, {"member": "Mo(321)", "note": "On a rigid slab the saddle has no imaginary mode, so its lowest one is left out of the rates.", "rev-vdW-DF2": 0.73, "r²SCAN+rVV10": 0.71, "optB88-vdW": 0.71, "RPBE": 0.5}]}]}